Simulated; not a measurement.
{"material": "amorphous La₂Si₂O₇ on 4H-SiC", "family": "amorphous insulators on GaN and silicon carbide", "design": {"channel": "4H-SiC", "host": "La", "guest": "Si", "share": 0.5, "nitrogen": 0}, "what": "one cell of amorphous La₂Si₂O₇", "formula": "La18O63Si18", "method": "Quenched from the melt with the learned potential PET-MAD, which also gave the vibrations, and relaxed with its cell in r²SCAN (our DFT code). The gap with vibrations is from one snapshot, so its difference from the gap at rest is noisy. A gap is at Γ. It passes over one filled level for every 20 anions, and up to as many empty ones that are spread over fewer than ten atoms. The optical permittivity is from r²SCAN in VASP.", "check_against_measurements": {"summary": "Barriers for holes were compared with 18 photoemission values from three groups, mostly of simple oxides on GaN. A change of insulator within one group's values was 0.63 eV off, against 1.03 eV for predicting no change, but among the metal oxides alone it was hardly better than predicting no change. Barriers for electrons failed the same check (1.6 eV off, no better than no change), and oxynitrides, the interface's own dipole and the other properties are unchecked.", "properties": {"barrier for holes": {"bar": "missed, with an error in a change of 0.63 eV, where 0.5 was allowed and predicting no change gives 1.03", "least_change_taken_as_resolved": "0.65 eV"}}, "failed": {"barrier for electrons": "an error in a change of 1.63 eV, against a bar of 0.50 and 1.60 for predicting no change"}}, "known_limit": "Against 12 measured cases on GaN and SiC, ten of this method's conduction edges were within about 0.8 eV, as often high as low. MgO's was about 3 eV too low, and that of an oxide of Al and Ti 1.5 eV too high. So a change in the barrier for electrons between insulators was no better than predicting none.", "caveats": ["By our own rule, a cell is partly crystallised if its cations' strongest Bragg peak is over half a perfect crystal's. Glassy ones have 0.15 to 0.4 of it, and some lie between.", "The hybrid's gaps of these glasses can miss those of real films by about 2 eV either way. Silica's is 9.9 eV against a measured 8.9 (Afanas'ev and Stesmans, 2000), and MgO's barriers on GaN are 2.3 eV for holes and 0.1 for electrons, against a measured 1.2 and 2.8 (Supardan and colleagues, 2019)."], "quench_ps": 13.8, "partly_crystallised": false, "density_g_cm3": 4.399, "optical_permittivity_zz": 3.083, "gap_ev": {"r2scan": 4.722, "hse06": 5.649, "dielectric_dependent_pbe0": 7.061, "dielectric_dependent_pbe0_with_vibrations": 6.791}, "cations": {"La": {"anions_around": 7.167, "median_bond_angstrom": 2.536}, "Si": {"anions_around": 4.0, "median_bond_angstrom": 1.632}}, "largest_force_left_ev_angstrom": 0.045, "structure_from_learned_potential": {"lattice_angstrom": [[11.488, 0.0, 0.0], [0.0, 11.488, 0.0], [0.0, 0.0, 11.488]], "sites_fractional": [["O", 0.4799, 0.7669, 0.2128], ["La", 0.3561, 0.9084, 0.817], ["La", 0.1912, 0.856, 0.0872], ["O", 0.9456, 0.1934, 0.5561], ["O", 0.4798, 0.5971, 0.5184], ["O", 0.6299, 0.2691, 0.0454], ["O", 0.3233, 0.3133, 0.8175], ["La", 0.8094, 0.7376, 0.7175], ["O", 0.6881, 0.5102, 0.4131], ["O", 0.6138, 0.3631, 0.7605], ["Si", 0.7966, 0.9553, 0.4197], ["O", 0.1534, 0.9281, 0.8888], ["O", 0.0688, 0.602, 0.2824], ["O", 0.2677, 0.4992, 0.3099], ["O", 0.6549, 0.7474, 0.5703], ["La", 0.0627, 0.8671, 0.5261], ["O", 0.7975, 0.7628, 0.9471], ["O", 0.3039, 0.4997, 0.9633], ["Si", 0.7174, 0.8892, 0.936], ["O", 0.4699, 0.1628, 0.1779], ["O", 0.3192, 0.0014, 0.1554], ["La", 0.1054, 0.4162, 0.4086], ["O", 0.3376, 0.1533, 0.9881], ["O", 0.0178, 0.0439, 0.0766], ["Si", 0.8275, 0.6753, 0.0575], ["O", 0.7026, 0.0519, 0.4658], ["O", 0.8567, 0.5817, 0.5664], ["O", 0.4011, 0.967, 0.621], ["Si", 0.6056, 0.2074, 0.1656], ["Si", 0.0738, 0.1743, 0.4925], ["La", 0.2869, 0.6387, 0.6114], ["Si", 0.5503, 0.6676, 0.6203], ["O", 0.7329, 0.8738, 0.3206], ["O", 0.1715, 0.269, 0.538], ["O", 0.5639, 0.1484, 0.6793], ["O", 0.1286, 0.2323, 0.9241], ["O", 0.351, 0.8081, 0.9788], ["La", 0.4481, 0.6406, 0.0607], ["O", 0.8582, 0.6449, 0.3488], ["O", 0.9258, 0.7412, 0.1458], ["O", 0.6284, 0.5887, 0.7152], ["Si", 0.9729, 0.5309, 0.6383], ["La", 0.3521, 0.1704, 0.5944], ["O", 0.8835, 0.2096, 0.7792], ["Si", 0.9687, 0.7028, 0.2793], ["Si", 0.1852, 0.5529, 0.2066], ["La", 0.8102, 0.2293, 0.3621], ["O", 0.0448, 0.2195, 0.3608], ["Si", 0.8793, 0.2703, 0.6569], ["Si", 0.3736, 0.9209, 0.4846], ["O", 0.7152, 0.6529, 0.1362], ["La", 0.9903, 0.068, 0.8701], ["O", 0.1206, 0.4515, 0.1321], ["O", 0.0216, 0.8184, 0.3329], ["Si", 0.8228, 0.534, 0.434], ["Si", 0.3359, 0.1402, 0.1309], ["O", 0.9023, 0.4227, 0.4094], ["O", 0.9516, 0.3933, 0.6572], ["O", 0.194, 0.7833, 0.7224], ["O", 0.0822, 0.7258, 0.9293], ["Si", 0.6097, 0.2777, 0.647], ["La", 0.4879, 0.4249, 0.3657], ["O", 0.2693, 0.8246, 0.4895], ["Si", 0.2593, 0.2016, 0.8799], ["O", 0.2696, 0.1051, 0.7769], ["La", 0.0578, 0.24, 0.1378], ["O", 0.4514, 0.741, 0.6913], ["Si", 0.3173, 0.4543, 0.8333], ["La", 0.7151, 0.436, 0.1047], ["O", 0.5952, 0.5197, 0.9362], ["La", 0.62, 0.6977, 0.3331], ["La", 0.6113, 0.9581, 0.614], ["La", 0.5144, 0.9553, 0.2382], ["O", 0.8924, 0.0321, 0.3491], ["O", 0.3598, 0.047, 0.4223], ["O", 0.8198, 0.9865, 0.9426], ["O", 0.2371, 0.6592, 0.1346], ["La", 0.0797, 0.5281, 0.9351], ["O", 0.9831, 0.8608, 0.7505], ["O", 0.9646, 0.5999, 0.7584], ["Si", 0.5715, 0.4899, 0.8035], ["O", 0.2093, 0.5076, 0.7595], ["O", 0.6672, 0.8763, 0.8042], ["O", 0.6385, 0.9009, 0.049], ["O", 0.6257, 0.302, 0.2722], ["La", 0.8435, 0.9708, 0.154], ["O", 0.0839, 0.5623, 0.5564], ["O", 0.1215, 0.0486, 0.5266], ["O", 0.7473, 0.2831, 0.5993], ["O", 0.535, 0.5248, 0.2124], ["O", 0.8475, 0.8854, 0.5335], ["O", 0.6836, 0.0962, 0.2041], ["O", 0.2495, 0.2265, 0.194], ["Si", 0.097, 0.8143, 0.8216], ["O", 0.4331, 0.5032, 0.7664], ["O", 0.5162, 0.3183, 0.548], ["O", 0.8682, 0.2936, 0.1823], ["O", 0.498, 0.8696, 0.439], ["O", 0.8816, 0.5541, 0.013]]}, "structure_after_r2scan": {"lattice_angstrom": [[11.19, 0.061, -0.355], [0.061, 12.096, -0.134], [-0.355, -0.134, 11.208]], "sites_fractional": [["O", 0.4483, 0.7953, 0.2028], ["La", 0.3741, 0.9004, 0.8161], ["La", 0.2519, 0.8397, 0.105], ["O", 0.9626, 0.2106, 0.5544], ["O", 0.4733, 0.6043, 0.5169], ["O", 0.6352, 0.2701, 0.0383], ["O", 0.3002, 0.3107, 0.7959], ["La", 0.8194, 0.727, 0.7329], ["O", 0.6719, 0.5275, 0.4126], ["O", 0.6278, 0.3604, 0.7493], ["Si", 0.7887, 0.9587, 0.4236], ["O", 0.1675, 0.9294, 0.8941], ["O", 0.0631, 0.6154, 0.2761], ["O", 0.2627, 0.5212, 0.3476], ["O", 0.6532, 0.7474, 0.5971], ["La", 0.0598, 0.896, 0.5295], ["O", 0.7581, 0.7539, 0.9443], ["O", 0.3145, 0.4808, 0.9603], ["Si", 0.6967, 0.8863, 0.9441], ["O", 0.4847, 0.1673, 0.186], ["O", 0.3451, 0.0118, 0.1185], ["La", 0.0891, 0.4121, 0.389], ["O", 0.3594, 0.1884, 0.9846], ["O", 0.9964, 0.0659, 0.0764], ["Si", 0.803, 0.6732, 0.0576], ["O", 0.683, 0.0486, 0.451], ["O", 0.8505, 0.5753, 0.5751], ["O", 0.409, 0.9608, 0.6189], ["Si", 0.6165, 0.2163, 0.1623], ["Si", 0.0865, 0.184, 0.4854], ["La", 0.2735, 0.6386, 0.5998], ["Si", 0.5462, 0.6661, 0.6305], ["O", 0.7299, 0.8753, 0.3193], ["O", 0.1883, 0.2772, 0.5187], ["O", 0.5752, 0.149, 0.6728], ["O", 0.1313, 0.2068, 0.9147], ["O", 0.3611, 0.7769, 0.9609], ["La", 0.458, 0.6219, 0.0456], ["O", 0.8509, 0.6424, 0.3535], ["O", 0.8972, 0.7451, 0.1521], ["O", 0.6263, 0.58, 0.719], ["Si", 0.9732, 0.5199, 0.645], ["La", 0.3567, 0.1581, 0.5859], ["O", 0.8857, 0.1987, 0.7737], ["Si", 0.9552, 0.7053, 0.2852], ["Si", 0.1883, 0.5587, 0.2244], ["La", 0.8175, 0.2264, 0.3606], ["O", 0.0404, 0.2134, 0.3491], ["Si", 0.8861, 0.2707, 0.6589], ["Si", 0.3761, 0.9116, 0.4802], ["O", 0.6893, 0.6406, 0.1294], ["La", 0.9859, 0.0549, 0.8717], ["O", 0.1305, 0.4485, 0.1582], ["O", 0.0055, 0.8153, 0.3485], ["Si", 0.8122, 0.5377, 0.4356], ["Si", 0.3507, 0.1462, 0.12], ["O", 0.8838, 0.4256, 0.4084], ["O", 0.9444, 0.3934, 0.6787], ["O", 0.1915, 0.7852, 0.7172], ["O", 0.0895, 0.7382, 0.9348], ["Si", 0.6152, 0.2714, 0.6375], ["La", 0.4847, 0.4335, 0.3725], ["O", 0.2632, 0.8283, 0.4815], ["Si", 0.2656, 0.1993, 0.8687], ["O", 0.2915, 0.1003, 0.7737], ["La", 0.0651, 0.2436, 0.1229], ["O", 0.441, 0.727, 0.7012], ["Si", 0.312, 0.4439, 0.8218], ["La", 0.7332, 0.4277, 0.1005], ["O", 0.5978, 0.5016, 0.9334], ["La", 0.596, 0.7055, 0.3323], ["La", 0.6249, 0.9613, 0.6232], ["La", 0.5292, 0.972, 0.2549], ["O", 0.8982, 0.0258, 0.3712], ["O", 0.3658, 0.0261, 0.4066], ["O", 0.8161, 0.9581, 0.9311], ["O", 0.2392, 0.6398, 0.1302], ["La", 0.0978, 0.5535, 0.9489], ["O", 0.9826, 0.8602, 0.7524], ["O", 0.9742, 0.5971, 0.7639], ["Si", 0.5736, 0.4773, 0.7942], ["O", 0.203, 0.5152, 0.7601], ["O", 0.6069, 0.8914, 0.8263], ["O", 0.649, 0.9101, 0.0733], ["O", 0.6371, 0.3155, 0.2664], ["La", 0.8531, 0.9667, 0.1597], ["O", 0.0763, 0.5378, 0.5525], ["O", 0.1398, 0.0671, 0.5276], ["O", 0.7518, 0.276, 0.5856], ["O", 0.4973, 0.5511, 0.2288], ["O", 0.8328, 0.9002, 0.5495], ["O", 0.7068, 0.1147, 0.2037], ["O", 0.2566, 0.2118, 0.1954], ["Si", 0.107, 0.8206, 0.826], ["O", 0.4298, 0.4821, 0.7534], ["O", 0.5113, 0.308, 0.538], ["O", 0.8832, 0.3141, 0.1805], ["O", 0.5042, 0.859, 0.4441], ["O", 0.8762, 0.5667, 0.0119]]}, "run_times": ["r²SCAN and HSE06 on the channel's crystal in our DFT code (8 atoms): 8 s on 16 vCPUs (Intel Xeon).", "melt, quench and vibrations of the glass with PET-MAD, 6 runs (99 atoms): 2,179 to 2,580 s each on 4 vCPUs (AMD EPYC).", "r²SCAN relaxation of the glass in our DFT code, 6 runs (99 atoms): 121 to 336 s each on 16 vCPUs (AMD EPYC, Intel Xeon).", "levels of the glass in our DFT code, once with HSE06 and twice with dielectric-dependent PBE0, 6 runs (99 atoms): 197 to 767 s each on 16 vCPUs (AMD EPYC, Intel Xeon).", "melt and quench of the insulator on the channel with PET-MAD, 10 runs (279 atoms): 674 to 1,968 s each on 16 vCPUs (AMD EPYC, Intel Xeon).", "r²SCAN relaxation of the stack in our DFT code, 10 runs (375 atoms): 196 to 589 s each on 16 vCPUs (AMD EPYC, Intel Xeon)."]}